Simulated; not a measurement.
{"formula": "Y3IrPd2In3", "space_group": "P-62m", "property": "Bader charges", "method": {"name": "r²SCAN, with Bader's analysis of the density", "program": "our DFT code", "known_error": "In our tests on over 100 crystals, our DFT code's and VASP's mean charges of an element differed by 0.01 e in the median, and by about 0.3 e at most, in perchlorates, where our DFT code's match a calculation with all the electrons."}, "notes": ["A Bader charge is not an oxidation state: in a salt it's usually smaller, and in an alloy it also counts how the atoms share the space.", "Our own script averages the atoms' charges, and gives any maximum of the density on a bond between two like atoms of a non-metal or metalloid to those atoms.", "Electrons between the atoms, as in an electride, count as an atom's unless the density has a maximum there.", "The values leave out spin–orbit coupling."], "structure": {"cell": {"a": 7.554, "c": 3.958}, "sites": [["Y", "3f", 0.4004, 0, 0], ["Ir", "1a", 0, 0, 0], ["Pd", "2d", "1/3", "2/3", 0.5], ["In", "3g", 0.7439, 0, 0.5]], "relaxed_in": "r²SCAN", "starting_structure": "a calculated one from the Open Quantum Materials Database"}, "values": {"mean_charges_e": {"Y": 1.69, "Ir": -1.72, "Pd": -1.59, "In": -0.06}, "mean_basin_volumes_Å3": {"Y": 16.0, "Ir": 25.7, "Pd": 27.4, "In": 22.4}}, "ground_state": {"method": "r²SCAN", "program": "our DFT code", "energy_above_hull_meV_per_atom": 24, "magnetic_order": "none"}, "run_times": {"this_property": ["Our DFT code, r²SCAN single point with Bader charges (9 atoms, 588 k-points): 36 s on 4 vCPUs (AMD EPYC)."]}}